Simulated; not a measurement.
{"formula": "La3Rh4Bi2Sb2", "space_group": "P-3m1", "property": "optical response and colour of a metal", "method": {"name": "r²SCAN", "program": "dft", "known_error": "In our tests on 21 metals, its reflectance near 633 nm missed the measured one by 4 percentage points in the median, but by 19 to 28 in copper, TiN and AuAl₂, and in an earlier test by 38 in VN."}, "notes": ["The spectrum is that of independent particles, without local fields or spin–orbit coupling. The free electrons' damping isn't calculated, but taken as 0.1 eV. The transitions between bands are smeared by 0.1 eV, and their lifetimes, which would smooth peaks and dips, are left out.", "A reflectance is a flat surface's at normal incidence, and the colour is that of its mirror reflection in daylight. They and ε are means over polarisations. The film is free-standing and has that mean ε, and the sunlight is AM1.5G. The sphere is far smaller than the wavelength, and a value for a range is a mean over photon energy. The dip is the lowest clear local minimum from 390 to 750 nm, and its place is only rough.", "r²SCAN misplaces the f levels of La, so the transitions from or to them are unreliable.", "The lowest plasmon is taken as the first energy at which ε₁ rises through zero with an ε₂ under 2, or under 5 if that zero is sharp. The strongest peak of energy loss can lie far higher. Over 8 eV ε₁ often grazes zero, so the plasmon can be many eV wide, and another zero could have counted. Its energy hasn't been tested against measurement."], "structure": {"cell": {"a": 4.66, "c": 14.157}, "sites": [["La", "1a", 0, 0, 0], ["La", "2c", 0, 0, 0.2764], ["Rh", "2d", "1/3", "2/3", 0.1281], ["Rh", "2d", "1/3", "2/3", 0.626], ["Bi", "2d", "1/3", "2/3", 0.4311], ["Sb", "2d", "1/3", "2/3", 0.8471]], "relaxed_in": "r²SCAN", "starting_structure": "a calculated one from the Alexandria database"}, "values": {"unscreened_plasma_energy_of_free_electrons_eV": 2.91, "least_unscreened_plasma_energy_over_polarisations_eV": 1.71, "polarisation_of_plasmon_and_onset": "across c", "lowest_plasmon_eV": 12.69, "interband_onset_eV": null, "reflectance_percent": {"450 nm": 47, "550 nm": 49, "633 nm": 48, "650 nm": 51}, "permittivity_at_633_nm": {"ε1": 1.3, "ε2": 16}, "dip_in_reflectance": {"wavelength_nm": 610, "reflectance_percent": 45}, "interband_ε2": {"0.5 eV": 30, "0.75 eV": 37, "1 eV": 27, "1.25 eV": 26, "1.5 eV": 20, "2 eV": 15, "3 eV": 12, "5 eV": 8.2}, "colour_CIELAB": {"L*": 75, "a*": -4, "b*": 2, "C*": 5}, "sunlight_absorbed_by_an_opaque_piece_percent": 48, "daylight_through_a_10_nm_film_percent": 25, "width_of_hyperbolic_range_eV": 0.0, "absorption_of_a_small_sphere_in_water_um2_per_um3": {"400 to 700 nm": 16, "700 to 1350 nm": 5.5}, "mean_interband_ε2_from_800_to_2500_nm": 28}, "ground_state": {"method": "r²SCAN", "program": "dft", "energy_above_hull_meV_per_atom": 107, "magnetic_order": "none"}, "notes_on_the_results": {"notes": ["The free electrons' plasma energy is 2.91 eV (3.3 across c and 1.7 along c). The plasmon is given for light polarised across c, where the crystal conducts best. That polarisation's ε₁ first rises through zero at 0.89 eV, but with an ε₂ of 25 that is too damped to count as a plasmon. The lowest zero that is sharp, or has little loss, is the plasmon at 12.69 eV.", "For light polarised across c, the ε₂ of the transitions between bands is already over 1 at 0.3 eV, the lowest energy that is looked at, so no onset is given. A clear window, in which it stays under 1 just above the plasmon, is looked for only where the plasmon lies under 5 eV.", "At 633 nm, depending on the polarisation, it reflects 46% across c and 53% along c, a contrast of 7 points.", "The absorption of a small sphere of it in water has no strong, clear peak between 0.5 and 5 eV, but rises to 59 μm² per μm³ by 5 eV. The sphere's plasmon needs ε₁ near −3.5 and a small ε₂.", "From 2.27 eV to 3.34 eV, ε₁ is negative for one polarisation and positive for another, and that is the widest of several such stretches. But to count as hyperbolic it has to be larger in size than ε₂ in both, and no such range is 0.05 eV wide. Within that stretch it comes nearest at 2.68 eV, where ε is 3.3 + 13i across c and −6.0 + 10i along c."]}, "run_times": {"this_property": ["r²SCAN single point with independent-particle optics (11 atoms, 225 k-points, 213 bands, k·p interpolation between the k-points): 2.6 min on 4 vCPUs (Intel Xeon)."]}}